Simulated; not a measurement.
{"formula": "FePt15Zn4", "space_group": "P4/mmm", "property": "magnetic ground state among collinear orders", "method": {"name": "r²SCAN", "program": "dft", "known_error": "On metals of V to Ni other than oxides and halides in our tests, it told rightly whether a magnet has a net moment or is an antiferromagnet in 82 of 96, made strong magnets' net moments 14% too large on average, and gave moments to 13 of 22 that have no magnetic order. Its competing phases and elements may have used any of our builds. Put on one zero, their energies agreed within 0.13 meV per atom in nine of ten, but about one magnetic run in fifty ended in another state."}, "notes": ["The moments are spins alone, and a site's is that within a sphere whose radius is about 0.4 of its atom's shortest bond.", "A label such as Pt1 counts that element's sites, in the structure's order.", "The values with spin–orbit coupling rest on a further run, with no atom moved and the spins started along c. All the others leave it out.", "Plain r²SCAN's moments in the antiferromagnetic metals that we tested were about right where the measured ones are large, but 1 to 2 μB too high where those are about 2 μB or less. Plain r²SCAN also gives moments, small or large, to many metals that have no magnetic order."], "caution": "Some of these results are doubtful; see the notes after them.", "values": {"magnetic_order": "antiferromagnetic", "kind_of_order_is_decided_in_this_method": false, "net_moment_μB_per_formula_unit": 0.0, "site_moments_μB": {"Fe": [3.54, -3.54], "Pt1": [0.27, -0.27], "Pt3": [0.05, -0.05], "Pt5": [0.21, -0.21]}, "with_spin_orbit": {"sizes_of_spin_moments_μB": {"Fe": 3.52, "Pt": {"from": 0.0, "to": 0.25}}}, "without_it_on_the_same_k_points": {"sizes_of_spin_moments_μB": {"Fe": 3.55, "Pt": {"from": 0.0, "to": 0.26}}}, "list_of_orders": [{"order": "the ground state's order (spins opposed in none of the Fe–Fe pairs at 3.89 Å and all at 19.48 Å)", "energy_meV_per_magnetic_atom": -0.8}, {"order": "parallel spins", "energy_meV_per_magnetic_atom": 0}, {"order": "spins opposed in all of the Fe–Fe pairs at 3.89 Å and all at 19.48 Å", "energy_meV_per_magnetic_atom": 19.6}, {"order": "spins opposed in half of the Fe–Fe pairs at 3.89 Å and none at 19.48 Å", "energy_meV_per_magnetic_atom": 27}]}, "structure": {"cell": {"a": 3.896, "c": 19.427}, "sites": [["Fe", "1a", 0, 0, 0], ["Pt", "1c", 0.5, 0.5, 0], ["Pt", "2e", 0, 0.5, 0.5], ["Pt", "2h", 0.5, 0.5, 0.1991], ["Pt", "2h", 0.5, 0.5, 0.3997], ["Pt", "4i", 0, 0.5, 0.0984], ["Pt", "4i", 0, 0.5, 0.2996], ["Zn", "2g", 0, 0, 0.2005], ["Zn", "2g", 0, 0, 0.3999]], "relaxed_in": "r²SCAN", "starting_structure": "a calculated one from the Alexandria database"}, "ground_state": {"method": "r²SCAN", "program": "dft", "energy_above_hull_meV_per_atom": 0}, "notes_on_the_results": {"notes": ["By their coarse meshes of k-points, the list's energies can be several meV off.", "The magnetic order is undecided, since the lowest states are too close to rank with confidence. One of them has a net moment of 4.4 μB per formula unit, and the values are for another. Spins are parallel out to 17.42 Å, and opposed in all of the Fe–Fe pairs at 19.43 Å and in none at 19.48 Å. The spins form alternating (001) layers, 19.4 Å apart.", "This is the lowest state found from eight collinear starts. The list's distances and energies, per Fe, are from rougher runs with fewer k-points, on the structure relaxed from parallel spins. With the two compared states relaxed and with the full k-points, this state lies 0.5 meV per Fe below parallel spins. The list leaves out further states, from +30 up."]}}